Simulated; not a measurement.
{"formula": "Ti4V2Mo5", "space_group": "P-1", "property": "magnetic moments under pressure", "method": {"name": "r²SCAN, from cells of slightly less and more volume with the shape and atoms relaxed, at 0 K", "program": "dft", "known_error": "In our tests of r²SCAN on three strongly magnetic metals, the net moment's fall with pressure was within 12% of the measured one in two of them, but three times too small in YFe₂, and in 29 crystals whose d ln m/d ln V was 1 or more, another meta-GGA found no magnetic order in half, and typically differed by a factor of two in the rest."}, "caution": "The crystal's structure or ground state is in some doubt; see the notes after the results.", "values": {"log_moment_slope_with_log_volume": 8.07, "hydrostatic_bulk_modulus_GPa": 173}, "structure": {"cell": {"a": 2.784, "b": 6.752, "c": 9.188, "alpha": 90.34, "beta": 85.32, "gamma": 81.39}, "sites": [["Ti", "2i", 0.1083, 0.1842, 0.5505], ["Ti", "2i", 0.1903, 0.3534, 0.091], ["V", "2i", 0.3773, 0.7253, 0.1834], ["Mo", "1a", 0, 0, 0], ["Mo", "2i", 0.2956, 0.5449, 0.6377], ["Mo", "2i", 0.4393, 0.911, 0.728]], "relaxed_in": "r²SCAN", "starting_structure": "a calculated one from the Alexandria database"}, "ground_state": {"method": "r²SCAN", "program": "dft", "energy_above_hull_meV_per_atom": 58, "magnetic_order": "antiferromagnetic"}, "notes_on_the_results": {"notes": ["With 2% less and more volume (steps of 0.02 in ln V), and the shape and atoms relaxed, in the same magnetic order, the pressure changes by +3.61 and −3.32 GPa, which is a bulk modulus of 173 GPa. Each 1% of volume changes a by 0.40%, b by 0.31% and c by 0.29%, and the angles too.", "The integral of the spin density's size, which is 0.26 μB per atom, changes by −16.85% when squeezed and by +15.44% when stretched, so d ln m/d ln V is 8.07.", "The remaining notes are on the crystal's structure and ground state.", "DFT often gives a metal weak moments that the real one lacks, so this one's may not be real."]}, "run_times": {"this_property": ["r²SCAN relaxation in a fixed cell, 9 runs (22 atoms, 288 k-points, spin-polarised): from 83 s (3 steps) to 7.3 min (4 steps) on 16 vCPUs, summing to 42 min."]}}